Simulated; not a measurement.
{"formula": "Ti10Ge3Si3", "space_group": "P-62m", "property": "plasma frequency and Fermi velocity", "method": {"name": "r²SCAN", "program": "The DFT code and BoltzTraP2 26.3.1", "known_error": "In our tests on 28 metals, its plasma frequencies missed the measured ones by 13% in the median and were mostly too high, most of all in the magnets Fe and FeSn, at 1.7 and 2.6 times the measured."}, "notes": ["BoltzTraP2 interpolated the bands from 200 irreducible k-points. The sums over the Fermi surface are at 300 K, without spin–orbit coupling. The plasma frequency is Drude's, unscreened. All electrons are taken to have one mean free path λ, which isn't calculated. Correlations that make electrons heavier are left out."], "structure": {"cell": {"a": 7.496, "c": 5.155}, "sites": [["Ti", "3f", 0.2503, 0, 0], ["Ti", "3g", 0.7486, 0, 0.5], ["Ti", "4h", "1/3", "2/3", 0.2534], ["Ge", "3f", 0.6083, 0, 0], ["Si", "3g", 0.389, 0, 0.5]], "relaxed_in": "r²SCAN", "starting_structure": "a calculated one from the Alexandria database"}, "values": {"plasma_frequency_eV": 2.41, "rms_fermi_velocity_1e5_m_per_s": 2.68, "resistivity_times_mean_free_path_1e-16_ohm_m2": 23.6, "lowest_plasma_frequency_eV": 2.14, "highest_plasma_frequency_eV": 2.86, "resistivity_times_mean_free_path_along_best_axis_1e-16_ohm_m2": 17.9, "resistivity_times_mean_free_path_along_worst_axis_1e-16_ohm_m2": 28.0}, "ground_state": {"method": "r²SCAN", "program": "dft", "energy_above_hull_meV_per_atom": 2, "magnetic_order": "none"}, "notes_on_the_results": {"notes": ["The plasma frequency is 2.14 eV in the ab plane and 2.86 along c, with a root mean square of 2.41. On their own k-mesh, these sums have 0.48 states per eV and atom at the Fermi level.", "The resistivity times λ is 28.0 × 10⁻¹⁶ Ω m² in the ab plane and 17.9 along c, with a harmonic mean of 23.6."]}, "run_times": {"this_property": ["r²SCAN single point with band energies, 5 runs (16 atoms, 216 k-points): from 16 s (bands at 40 k-points) to 50 s (bands at 320 k-points) on 16 vCPUs (AMD EPYC), summing to 2.8 min.", "BoltzTraP2, band interpolation and Boltzmann transport, 3 runs (16 atoms, 8 bands): from 4 s (40 irreducible k-points) to 4 s (200 irreducible k-points) on 4 vCPUs (Intel Xeon), summing to 12 s.", "Together these used 45 vCPU-minutes."]}}